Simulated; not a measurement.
{"property": "capture of carriers at a defect's level", "host": "α-Al₂O₃", "formula": "Al2O3", "space_group": "R-3c", "defect": "Br on a site of O", "symbol": "Br_O", "level": "(0/-1)", "series": ["Capture at the levels of Br_O in α-Al₂O₃", "Capture at the (0/-1) level of Br_O in α-Al₂O₃, alone and with a neighbouring defect", "Capture at the (0/-1) level of defects on a site of O in α-Al₂O₃", "Capture at the (0/-1) level of Br on an anion's site, in several hosts"], "method": "Every value is calculated by DFT, and not measured, in our plane-wave PAW DFT code. Each is under its method's name: the screened hybrid HSE06; DD-r²SCAN, which is r²SCAN with a share of 1/ε∞ = 0.322 of unscreened exact exchange; the middle-range hybrid HISS; or plain r²SCAN, whose gap is too narrow. The cell has 190 sites, on r²SCAN's lattice, with one mean-value k-point and smooth cutoffs centred on 510 eV (HSE06 and HISS) and 540 eV (DD-r²SCAN and r²SCAN). Each charge's start came from a search of many sites, shapes and spins in r²SCAN and HSE06. HSE06 relaxed those starts. To find two states that a downhill path joins, one charge's structure is then given the other charge and relaxed. Each method relaxed both states at those spins, and followed each along the line through the minima, with closed shells kept unpolarised. Lower electronic states were searched for at both minima's structures, and not at the other points. The points take a looser SCF tolerance than the default, which moved a test's energy by under 0.2 meV. Where the carrier leaves its orbital on the defect, the difference of the two curves is extended as a straight line. Levels have Kumagai and Oba's correction (Phys. Rev. B 89, 195205), and count from that method's own band edges. The ions beyond the cell are added, as a second vibration that a point charge displaces, to the relaxation energies, Huang–Rhys factors, light, barriers and cross-sections. Cross-sections follow Alkauskas, Yan and Van de Walle (Phys. Rev. B 90, 075202), on each method's anharmonic curves. All take HSE06's electron–phonon coupling with the bands within 26 meV of the edge, uncorrected for the cell's charge, and a point charge's Sommerfeld factor at HSE06's harmonic mean mass. That analysis is by our own code. There is no spin–orbit coupling, dispersion term, vibrational entropy or narrowing of the gap by vibrations.", "lab_check": {"result": "This kind missed most of the marks that were set before it was compared with measurements. Only its levels passed. The figures are HSE06's, mostly for Si, Ge and GaN, and no gate oxide or silicon nitride was checked.", "levels": "Passed in HSE06 and DD-r²SCAN, and missed in the other two. 55 of 57 were found, and missed by 0.13 eV on average (10% of the gap), and by up to 0.67. DD-r²SCAN's missed by 0.13, HISS's by 0.18 and r²SCAN's by 0.28. Differences within a host missed by 0.14 eV, which is 90% of their mean size, though those over 0.2 eV had the right sign in 93% of pairs. The only three in oxides (Ga₂O₃ and ZnO) were all about 0.4 eV too shallow (34 to 71% of their depth). HSE06's gaps of GaN and AlN are 8% too narrow, and the other hybrids' 5 to 16% too wide. Oxides' gaps may be further off.", "relaxation_energies": "Missed. 20 were too large by 0.17 eV on average (53% of the measured mean), as an offset and not a factor, and the other hybrids' were larger still. In GaN about 0.07 eV of that comes from how the measured ones are defined. Changes within a host were good to 28%, and those over 0.1 eV had the right sign in 96% of pairs. Ten phonon energies were 37% too low, largely as they leave out the ions beyond the cell.", "light": "Missed. All 16 energies were too low, by 0.45 eV on average (17%; DD-r²SCAN's missed by 12% and HISS's by 11%) and by up to 1.3 in ZnO, though changes over 0.2 eV within a host all had the right sign. Ten widths in GaN were within 11% on average, but their order was unreliable.", "cross_sections": "Missed badly. 30 of 44 got a value. The 16 that release under three times their relaxation energy were off by a median factor of 10, and by up to 10⁵. The other 14 were off by a median factor of about 6,000, and by up to 10¹⁰ or more, nearly all too low, as were all 7 at attractive centres.", "barriers": "Missed. The cross-sections' own had a value for only 11, which missed by 0.02 eV on average, or as much as their size. Of the 16 classical barriers on the curves, 8 were under 0.1 eV, and the rest were 0.12 to 2.3 eV. So a high barrier or a small cross-section here doesn't show that the real capture is slow."}, "known_error": "A random sample, of 69 levels of 25 defects, was repeated in HSE06 in a cell about twice as large, at one k-point. In gaps over 2 eV the levels moved by 0.3% of the gap on average, the relaxation energies by 1.5% of their mean and the barriers by 5% of theirs. In narrower gaps those were 1.3%, 7% and 27%, the last mostly in a few cases. Cross-sections typically moved under twofold, but at worst by over 10⁵ (in Ge). By the later, fuller set of those repeats, about one in nine distances between the minima, and one in seven Huang–Rhys factors, moved by 10% or more. Searching 26 crossings in all coordinates changed their barriers by about 20% of their mean, and lowered 5 by over 0.1 eV. In a small cell, VASP's HSE06 repeated 172 sums of the two relaxation energies to 0.3% of their mean in the wider gaps, and to 0.5% in the narrower. In one more it ended in another electronic state, and was 55% higher. A barrier that rests on an extended curve is rough. Searching 47 defects again, with three times the random moves, found a state that was over 0.1 eV lower at 5 of their 154 stable charges (3%), all in oxides.", "definitions": "Q is the mass-weighted distance along the straight line from the higher charge's minimum (x = 0) to the lower's (x = 1). A charge's relaxation energy is its energy at the other's structure above its own minimum. Its phonon energy is from the cell's curvature along Q about that minimum, and its Huang–Rhys factor counts the phonons in its relaxation. A barrier on the curves is the least classical energy at which the two states meet, with the carrier at its band's edge. Tunnelling or a crossing off the line can make a real activation energy far lower, and a repulsive centre's field adds to it. Marcus's is (released − λ)²/4λ, for the mean relaxation energy λ, where the two are within twofold. A capture is inverted if it releases more than the final charge's relaxation energy. Light's energies are vertical ones, between the level and that band's edge. They're given where they lie in the gap and both charges keep the carrier on the defect, and don't show that it glows. A width is at half height, for a Gaussian. It takes one vibration along the line for all those in the cell, and so is narrower than they would give wherever soft and stiff ones both take part. A cross-section is for direct capture by many phonons alone, into one final structure, and is the coefficient over √(3kT/m), with the density-of-states mass. It leaves out capture through excited or hydrogen-like states, other vibrations, Auger capture and light, so a real one can be far larger. The carrier is taken to be in its band, though many oxides trap holes by themselves. A host's atom between the sites, with an empty site beside it, has sometimes just swung aside by about 1 Å, with its bonds whole. A small v is a vacancy.", "notes_with_values_in_HSE06_unless_they_name_another_method": ["Some of these results are doubtful; see the notes after them."], "band_gap_eV": {"HSE06": 8.11, "DD-r²SCAN": 10.15, "HISS": 9.45, "r²SCAN": 7.15}, "level_above_valence_band_eV": {"HSE06": 7.23, "DD-r²SCAN": 8.57, "HISS": 8.07, "r²SCAN": 6.61}, "distance_between_the_minima_u½Å": {"HSE06": 1.9, "DD-r²SCAN": 2.09, "HISS": 2.16, "r²SCAN": 1.73}, "longest_move_of_an_atom_Å": {"HSE06": 0.2, "DD-r²SCAN": 0.22, "HISS": 0.24, "r²SCAN": 0.18}, "part_of_each_relaxation_energy_from_ions_beyond_the_cell_eV": 0.39, "states": [{"charge": 0, "net_spin_μB": 1, "structure_in_HSE06": "One Br lies on a 4-fold site of O, with 4 Al at 2.21 to 2.64 Å and 6 O at 2.64 to 2.81 Å. One Al lies between the sites, with 3 O at 1.77 to 1.80 Å and 1 Br at 2.64 Å. A 6-fold site of Al is empty, 1.84 Å from the Br and 1.09 Å from the Al. Those two atoms are 2.64 Å apart.", "relaxation_energy_eV": {"HSE06": 1.86, "DD-r²SCAN": 2.01, "HISS": 2.05, "r²SCAN": 1.8}, "phonon_energy_meV": {"HSE06": 55, "DD-r²SCAN": 54, "HISS": 53, "r²SCAN": 59}, "Huang_Rhys_factor": {"HSE06": 30.0, "DD-r²SCAN": 34.0, "HISS": 35.0, "r²SCAN": 27.0}}, {"charge": -1, "net_spin_μB": 0, "structure_in_HSE06": "A 6-fold site of Al is empty, 1.82 Å from the Br and 1.29 Å from the Al.", "relaxation_is_a_rough_one_from_an_extended_curve_in": "r²SCAN", "relaxation_energy_eV": {"HSE06": 1.5, "DD-r²SCAN": 1.78, "HISS": 1.86, "r²SCAN": 1.42}, "phonon_energy_meV": {"HSE06": 61, "DD-r²SCAN": 58, "HISS": 58, "r²SCAN": 64}, "Huang_Rhys_factor": {"HSE06": 22.0, "DD-r²SCAN": 27.0, "HISS": 29.0, "r²SCAN": 20.0}}], "electron_capture": {"reaction": "Br_O(0) + e⁻ → Br_O(-1)", "centre": "neutral", "energy_released_eV": {"HSE06": 0.88, "DD-r²SCAN": 1.58, "HISS": 1.37, "r²SCAN": 0.54}, "barrier_on_the_curves_eV": {"HSE06": 0.09, "DD-r²SCAN": 0.01, "HISS": 0.04}, "Marcus's_barrier_eV": {"HSE06": 0.09, "DD-r²SCAN": 0.01, "HISS": 0.04, "r²SCAN": 0.18}, "absorbed_light_that_frees_the_carrier_eV": {"HSE06": 2.74, "DD-r²SCAN": 3.59, "HISS": 3.42, "r²SCAN": 2.34}, "doubts_on_the_cross_section": "A value over 1.1e-13 cm² passes what s-wave scattering allows at 300 K, so it only shows that the capture is very fast.", "direct_multiphonon_cross_section_at_300_K_cm²": {"HSE06": 1.8e-14, "DD-r²SCAN": 2.6e-13, "HISS": 9.2e-14, "r²SCAN": 1.2e-15}, "its_range_among_the_hybrids_in_decades": 1.2, "in_HSE06": {"coupling_eV_per_u½Å": 0.27, "coupling_taken_at": "Br_O(-1)", "Sommerfeld_factor_at_300_K": 1.0, "coefficient_at_300_K_cm³_per_s": 3.4e-07, "cross_section_cm²": {"150 K": 1.9e-14, "450 K": 2.1e-14}, "its_activation_energy_near_300_K_eV": 0.01}}, "hole_capture": {"reaction": "Br_O(-1) + h⁺ → Br_O(0)", "centre": "attractive", "energy_released_eV": {"HSE06": 7.23, "DD-r²SCAN": 8.57, "HISS": 8.07, "r²SCAN": 6.61}, "barrier_on_the_curves_eV": {"HSE06": "over 2.5", "DD-r²SCAN": "over 2.5", "HISS": "over 2.5", "r²SCAN": "over 2.5"}, "Marcus's_barrier_eV": {"HSE06": "over 2.5", "DD-r²SCAN": "over 2.5", "HISS": "over 2.5", "r²SCAN": "over 2.5"}, "emitted_light_eV": {"HSE06": 5.37, "DD-r²SCAN": 6.56, "HISS": 6.02, "r²SCAN": 4.81}, "its_width_at_0_K_eV": {"HSE06": 0.85, "DD-r²SCAN": 0.85, "HISS": 0.85, "r²SCAN": 0.86}, "doubts_on_the_cross_section": "In HSE06 the capture releases over three times its relaxation energy, where one vibration gives far too little, and other routes usually take over. An attractive centre often captures much faster through its hydrogen-like states.", "direct_multiphonon_cross_section_at_300_K_cm²": {"HSE06": "under 1e-24", "DD-r²SCAN": "under 1e-24", "HISS": "under 1e-24", "r²SCAN": "under 1e-24"}, "in_HSE06": {"coupling_eV_per_u½Å": 0.0076, "coupling_taken_at": "Br_O(-1)", "Sommerfeld_factor_at_300_K": 15.0}}, "agreement_between_methods": {"the_level_lies": {"in the gap's upper half": "HSE06, DD-r²SCAN, HISS and r²SCAN"}, "the_lower_barrier_on_the_curves_is": {"the electron's": "HSE06, DD-r²SCAN, HISS and r²SCAN"}, "the_electron's_capture_is": {"not inverted": "HSE06, DD-r²SCAN, HISS and r²SCAN"}, "the_hole's_capture_is": {"inverted": "HSE06, DD-r²SCAN, HISS and r²SCAN"}, "range_of_λ_among_the_hybrids_as_percent_of_its_mean": 15}, "atoms_in_HSE06": {"orbital_that_takes_the_carrier": "By Löwdin's projections at x = 0.5 and one k-point, which can make like atoms differ, it has 32% on Al1 (mostly s), 20% on Al5 (mostly p), 8% on O6 (mostly p), 7% on O7 (mostly p) and 7% on O8 (mostly p), and 4% on the half of the atoms that is furthest from the defect.", "columns": "atom | place at x = 0, in Å from the defect's middle | move to x = 1, in Å | moments at x = 0 and 1, in μB", "nearest_atoms": ["Br1 | -0.44 -0.85 -1.12 | 0.02 0.01 0.01 | 0.00 0.00", "Al1 | 0.20 0.42 1.11 | 0.01 0.01 0.19 | 0.30 0.00", "O1 | 1.02 1.97 0.86 | 0.01 0.00 -0.01 | 0.04 0.00", "O2 | 1.23 -1.03 0.94 | 0.01 0.00 0.00 | 0.04 0.00", "O3 | -1.60 0.32 0.98 | -0.01 0.00 -0.01 | 0.04 0.00", "O4 | -0.48 1.80 -1.48 | 0.00 0.01 -0.03 | 0.00 0.00", "O5 | 1.83 0.45 -1.48 | 0.01 0.00 -0.02 | 0.00 0.00", "Al2 | -2.49 -0.98 -0.31 | 0.02 0.01 0.01 | 0.00 0.00", "Al3 | 0.36 -2.56 -2.32 | -0.01 0.01 0.00 | 0.00 0.00", "Al4 | 0.36 0.60 -2.70 | 0.00 0.00 0.00 | 0.00 0.00", "O6 | -0.75 1.93 3.07 | -0.10 0.17 0.04 | 0.09 0.00", "O7 | -0.56 -1.17 3.09 | -0.09 -0.16 0.05 | 0.09 0.00", "Al5 | 0.24 0.43 3.77 | 0.00 0.00 -0.07 | 0.16 0.00", "O8 | 2.02 0.53 3.05 | 0.18 0.00 0.04 | 0.08 0.00", "Al6 | -2.15 1.81 4.38 | 0.00 0.01 0.01 | 0.01 0.00", "Al7 | 0.24 -2.33 4.38 | -0.01 -0.01 0.01 | 0.01 0.00"]}, "curves_in_HSE06": {"columns": "x | Q in u½Å | the cell's energy in eV above its own minimum, of Br_O(0) | of Br_O(-1). Brackets mark a point that the curve leaves out, as one charge's electrons are changing their state there or before it, and a dash one that wasn't obtained.", "points": ["-2.30 | -4.37 | 4.120 | –", "-1.25 | -2.37 | 1.201 | (2.501)", "-0.71 | -1.35 | 0.538 | (1.971)", "-0.32 | -0.60 | 0.125 | (1.557)", "0.00 | 0.00 | 0.000 | 1.109", "0.25 | 0.47 | 0.086 | 0.714", "0.50 | 0.95 | 0.352 | 0.351", "0.75 | 1.42 | 0.808 | 0.094", "1.00 | 1.90 | 1.461 | 0.000", "1.31 | 2.48 | 2.540 | 0.159", "1.60 | 3.03 | 3.821 | 0.612", "1.89 | 3.59 | 5.416 | 1.410", "2.20 | 4.17 | 7.369 | 2.610"]}, "host_crystal": {"primitive_cell_Å": ["-4.7596 0.0000 0.0000", "2.3798 -4.1219 0.0000", "-2.3798 1.3740 4.3321"], "supercell_matrix": [[-2, -3, -1], [0, 2, -1], [3, 0, -1]], "nearest_image_Å": 12.7, "means_over_directions_in_r²SCAN": {"optical_permittivity": 3.1, "static_permittivity": 10.1, "mean_longitudinal_optical_phonon_meV": 108}, "masses_of_one_band_and_valley_in_HSE06": {"electron": {"density_of_states": 0.38, "harmonic_mean": 0.38}, "hole": {"density_of_states": 2.1, "harmonic_mean": 0.9}}}, "notes_on_the_results": {"notes_with_values_in_HSE06_unless_they_name_another_method": ["Br_O(0) is never the lowest charge (a negative U), by at least 0.39 eV: +1 and -1 are equal at 7.62 eV from the valence band's edge."]}, "run_times": ["HSE06 relaxation and search for lower electronic states in our DFT code, 3 runs (190 atoms): 25 to 30 s each on one H200.", "HSE06 in our DFT code: both charges' relaxations, the points of both curves, and the searches for lower electronic states (190 atoms): 151 s on one H200.", "HSE06 relaxation of the perfect supercell, and band edges in the primitive cell, in our DFT code (190 atoms): 22 s on one H200.", "HSE06 electron–phonon couplings with the band edges in our DFT code (190 atoms): 99 s on one H200.", "DD-r²SCAN in our DFT code: both charges' relaxations, the points of both curves, and the searches for lower electronic states (190 atoms): 192 s on one H200.", "DD-r²SCAN relaxation of the perfect supercell, and band edges in the primitive cell, in our DFT code (190 atoms): 14 s on one H200.", "HISS in our DFT code: both charges' relaxations, the points of both curves, and the searches for lower electronic states (190 atoms): 263 s on one H200.", "HISS relaxation of the perfect supercell, and band edges in the primitive cell, in our DFT code (190 atoms): 28 s on one H200.", "r²SCAN in our DFT code: both charges' relaxations, the points of both curves, and the searches for lower electronic states (190 atoms): 563 s on 32 vCPUs (Intel Xeon).", "r²SCAN relaxation of the perfect supercell, and band edges in the primitive cell, in our DFT code (190 atoms): 12 s on 32 vCPUs (AMD EPYC)."]}